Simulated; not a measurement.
{"material": "Sr on AlN(000-1)", "family": "contacts to nitride semiconductors", "design": {"semiconductor": "AlN", "face": "(000-1)", "contact": "Sr"}, "name": "Sr on AlN(000-1)", "semiconductor": "AlN", "semiconductor_face": "(000-1)", "contact": "Sr", "contact_structure": "fcc", "contact_space_group": "Fm-3m", "spin": "none, so any magnetic order is left out", "terminating_element": null, "segregated_element": null, "method": "Periodic cells of alternating semiconductor and contact, each with two interfaces and its own orientation of the contact, which takes the strain. The learned potential PET-MAD chose each cell's endings and arrangement. Our DFT code then relaxed all but the semiconductor's middle in r²SCAN (PAW, 480 eV). A barrier joins r²SCAN's Fermi level to the bulk's HSE06 band edges through the electrostatic potential in that middle, with spin–orbit coupling in the valence edge. It is the named face's, and the interface energy is the mean of that face's and the opposite one's. The interface energy is against the bulk semiconductor and the strained contact, whose strain energy is the learned potential's, at the chemical potentials given, which are in the middle of any range that is left free, and against the pure element for any added atoms. That with no reservoir has each cell at the potentials that favour it least, of those that the two crystals allow. A relaxation has settled once its forces are under 0.12 eV/Å and the next step promises under 0.03 eV, or once they are under 0.35 eV/Å and two steps have gained under 0.03 eV.", "check_against_measurements": {"summary": "This method failed its comparison with measurements on such contacts. Against published electron barriers of 13 contacts on GaN and AlN, it was 1.16 eV off (root mean square), though studies of n-type and p-type layers differ by more than that among themselves. Within one study, the difference between two contacts was 1.00 eV off, which is worse than the 0.42 eV of predicting none. AlGaN₂, BN, most compounds and interface energies are unchecked. That comparison came before the search was made to favour stoichiometric faces, and a rerun of most of its cases was still worse than predicting none. The calculated gaps of GaN and AlN are 3.15 and 5.61 eV, against a measured 3.43 (Liu et al., MRS Proceedings) and 6.02 (Physical Review B 82, 075208, 2010). So these values are this method's, and aren't known to be a real contact's.", "properties": {}}, "notes": ["with one cell, the barrier is that of the arrangement found, and another search could give a different one", "on this polar face the barrier is rough, as the potential's slope in the semiconductor's middle is followed in a straight line to the face", "every interface is clean and at 0 K; the search lets the outer 3 to 4 Å of each crystal mix, which for a reactive metal can take up most or all of the contact, as that may be only 11 Å thick", "the search is short and can miss the lowest arrangement, and the barriers have no image lowering or band bending", "the k-mesh is shifted to leave out the zone's centre, so states at a band's very edge aren't sampled; a negative barrier means that the Fermi level lies in the band, and its size is rough", "VASP supplied the band edges' small steps from the k-mesh to the true extrema, and the spin–orbit shift", "in choosing the cells, any more or less N than a stoichiometric face has was priced at whichever end of the semiconductor's range of chemical potentials favours it least", "the search could add or remove outer atoms, so the element that meets the contact needn't be the one that usually ends this face"], "electron_barrier_eV": 3.48, "hole_barrier_eV": 2.13, "hse06_band_gap_eV": 5.61, "interface_energy_J_per_m2": 1.24, "interface_energy_with_no_reservoir_J_per_m2": 1.24, "values_are": "means over the cells", "cells_without_a_result": 0, "barrier_standard_error_eV": 0.27, "barrier_standard_error_is": "from the 0.27 eV by which such a contact's cells usually scatter", "chemical_potentials_against_the_elements_eV": {"Al": -1.63, "N": -1.63, "Sr": 0.0}, "cells": [{"contact_face": "(111)", "contact_strains_percent": [-4.8, -4.8], "area_angstrom2": 58.5, "formula": "Al63N63Sr20", "electron_barrier_eV": 3.48, "hole_barrier_eV": 2.13, "interface_energy_J_per_m2": 1.24, "rough_electron_barrier_at_the_opposite_face_eV": 1.78, "k_mesh": [4, 4, 1], "largest_force_eV_per_angstrom": 0.118, "relaxation_settled": true, "thickest_mixed_layer_angstrom": 0.0, "contact_atoms": 20, "contact_atoms_over_3.6_angstrom_from_the_semiconductors": 12, "structure_from_the_learned_potential": {"lattice_angstrom": [[6.212, 5.38, 0.0], [-7.765, 2.69, 0.0], [-3.093, 0.85, 39.983]], "species": ["Sr", "Sr", "Sr", "Sr", "Al", "Al", "Al", "Al", "Al", "Al", "N", "N", "N", "N", "N", "N", "N", "Al", "Al", "Al", "Al", "Al", "Al", "Al", "Al", "N", "N", "N", "N", "N", "N", "N", "Al", "Al", "Al", "Al", "Al", "Al", "Al", "N", "N", "N", "N", "N", "N", "N", "Al", "Al", "Al", "Al", "Al", "Al", "Al", "N", "N", "N", "N", "N", "N", "N", "Al", "Al", "Al", "Al", "Al", "Al", "Al", "N", "N", "N", "N", "N", "N", "N", "Al", "Al", "Al", "Al", "Al", "Al", "Al", "N", "N", "N", "N", "N", "N", "N", "Al", "Al", "Al", "Al", "Al", "Al", "Al", "N", "N", "N", "N", "N", "N", "N", "Al", "Al", "Al", "Al", "Al", "Al", "Al", "N", "N", "N", "N", "N", "N", "N", "Al", "Al", "Al", "Al", "Al", "Al", "Al", "N", "N", "N", "N", "N", "N", "N", "Sr", "Sr", "Sr", "Sr", "Sr", "Sr", "Sr", "Sr", "Sr", "Sr", "Sr", "Sr", "Sr", "Sr", "Sr", "Sr"], "cartesian_positions_angstrom": [[-0.736, 4.022, -13.255], [-3.894, 1.361, -13.264], [3.133, 2.749, -13.257], [0.018, 0.03, -12.59], [1.504, 2.679, -10.346], [-1.585, 2.65, -10.324], [3.143, 5.34, -10.336], [0.02, 5.43, -10.328], [-4.677, 2.741, -10.318], [-3.049, 5.369, -10.31], [3.108, 3.548, -9.708], [-0.028, 3.606, -9.706], [1.589, 6.294, -9.704], [-3.104, 3.585, -9.663], [-1.571, 0.89, -9.599], [-6.207, 3.607, -9.595], [-1.534, 6.262, -9.593], [6.213, 5.379, -9.386], [3.105, 3.591, -7.787], [0.006, 3.584, -7.787], [1.55, 6.273, -7.784], [-3.105, 3.586, -7.765], [-1.655, 0.958, -7.671], [-6.107, 3.647, -7.669], [-1.552, 6.157, -7.666], [0.001, 0.0, -7.323], [1.558, 2.723, -7.166], [0.028, 5.358, -7.165], [3.077, 5.367, -7.166], [-4.628, 2.67, -7.158], [-3.137, 5.364, -7.159], [-1.549, 2.725, -7.159], [-4.643, 2.677, -5.25], [-3.124, 5.372, -5.25], [-1.548, 2.709, -5.25], [0.017, 5.373, -5.254], [0.001, 0.0, -5.28], [1.552, 2.706, -5.255], [3.094, 5.369, -5.255], [-6.216, 3.582, -4.725], [3.102, 3.586, -4.68], [-3.105, 3.586, -4.679], [-1.553, 6.281, -4.726], [-1.547, 0.894, -4.725], [0.002, 3.589, -4.679], [1.556, 6.272, -4.679], [-6.212, 3.586, -2.781], [3.106, 3.586, -2.781], [-3.106, 3.586, -2.781], [-1.553, 6.276, -2.781], [-1.553, 0.897, -2.781], [0.0, 3.586, -2.781], [1.553, 6.276, -2.781], [-4.659, 2.69, -2.193], [-3.106, 5.38, -2.193], [-1.553, 2.69, -2.193], [0.0, 5.38, -2.193], [0.0, 0.0, -2.193], [1.553, 2.69, -2.193], [3.106, 5.38, -2.193], [-4.659, 2.69, -0.294], [-3.106, 5.38, -0.294], [-1.553, 2.69, -0.294], [0.0, 5.38, -0.294], [0.0, 0.0, -0.294], [1.553, 2.69, -0.294], [3.106, 5.38, -0.294], [-6.212, 3.586, 0.294], [3.106, 3.586, 0.294], [-3.106, 3.586, 0.294], [-1.553, 6.276, 0.294], [-1.553, 0.897, 0.294], [0.0, 3.586, 0.294], [1.553, 6.276, 0.294], [-6.212, 3.586, 2.193], [3.106, 3.586, 2.193], [-3.106, 3.586, 2.193], [-1.553, 6.276, 2.193], [-1.553, 0.897, 2.193], [0.0, 3.586, 2.193], [1.553, 6.276, 2.193], [-4.659, 2.69, 2.781], [-3.106, 5.38, 2.781], [-1.553, 2.69, 2.781], [0.0, 5.38, 2.781], [0.0, 0.0, 2.781], [1.553, 2.69, 2.781], [3.106, 5.38, 2.781], [-4.658, 2.689, 4.675], [-3.106, 5.382, 4.684], [-1.549, 2.688, 4.676], [-0.002, 5.377, 4.676], [-0.0, -0.002, 4.684], [1.554, 2.693, 4.676], [3.11, 5.379, 4.684], [-6.21, 3.59, 5.265], [3.101, 3.585, 5.282], [-3.103, 3.582, 5.265], [-1.549, 6.271, 5.282], [-1.55, 0.901, 5.282], [0.001, 3.586, 5.281], [1.549, 6.274, 5.265], [1.554, 6.265, 7.152], [-3.096, 3.591, 7.152], [-6.22, 3.591, 7.152], [0.001, 3.586, 7.177], [3.092, 3.588, 7.185], [-1.543, 0.908, 7.185], [-1.546, 6.262, 7.185], [-4.658, 2.689, 7.726], [3.107, 5.393, 7.742], [-3.118, 5.372, 7.742], [-1.54, 8.062, 7.743], [0.021, 5.368, 7.792], [1.534, 2.677, 7.792], [-1.551, 2.713, 7.792], [-4.656, 2.688, 9.579], [3.152, 5.42, 9.632], [-3.161, 5.396, 9.631], [-1.536, 8.011, 9.632], [0.038, 5.388, 9.698], [1.547, 2.653, 9.698], [-1.576, 2.717, 9.699], [3.082, 3.612, 10.228], [-1.561, 6.24, 10.229], [-1.516, 0.906, 10.229], [1.589, 6.292, 10.353], [-6.211, 3.547, 10.354], [-3.137, 3.607, 10.355], [0.003, 3.585, 10.495], [-0.301, 1.396, 12.216], [2.053, 4.417, 12.216], [-1.746, 4.956, 12.22], [-4.654, 2.692, 12.31], [3.127, 6.293, 16.099], [-0.773, 7.589, 16.097], [0.0, 3.582, 16.134], [-3.914, 4.941, 16.1], [0.798, 5.819, 19.639], [4.67, 4.478, 19.63], [-2.322, 3.125, 19.638], [1.566, 1.782, 19.654], [-1.525, 5.367, 23.106], [2.368, 4.038, 23.212], [-4.619, 2.659, 23.205], [-0.768, 1.331, 23.205]]}, "structure_relaxed_in_r2scan": {"lattice_angstrom": [[6.212, 5.38, 0.0], [-7.765, 2.69, 0.0], [-3.158, 0.859, 40.127]], "species": ["Sr", "Sr", "Sr", "Sr", "Al", "Al", "Al", "Al", "Al", "Al", "N", "N", "N", "N", "N", "N", "N", "Al", "Al", "Al", "Al", "Al", "Al", "Al", "Al", "N", "N", "N", "N", "N", "N", "N", "Al", "Al", "Al", "Al", "Al", "Al", "Al", "N", "N", "N", "N", "N", "N", "N", "Al", "Al", "Al", "Al", "Al", "Al", "Al", "N", "N", "N", "N", "N", "N", "N", "Al", "Al", "Al", "Al", "Al", "Al", "Al", "N", "N", "N", "N", "N", "N", "N", "Al", "Al", "Al", "Al", "Al", "Al", "Al", "N", "N", "N", "N", "N", "N", "N", "Al", "Al", "Al", "Al", "Al", "Al", "Al", "N", "N", "N", "N", "N", "N", "N", "Al", "Al", "Al", "Al", "Al", "Al", "Al", "N", "N", "N", "N", "N", "N", "N", "Al", "Al", "Al", "Al", "Al", "Al", "Al", "N", "N", "N", "N", "N", "N", "N", "Sr", "Sr", "Sr", "Sr", "Sr", "Sr", "Sr", "Sr", "Sr", "Sr", "Sr", "Sr", "Sr", "Sr", "Sr", "Sr"], "cartesian_positions_angstrom": [[-0.745, 4.019, -13.341], [-3.952, 1.355, -13.363], [3.141, 2.767, -13.355], [-0.004, 0.018, -12.7], [1.487, 2.688, -10.392], [-1.587, 2.641, -10.354], [3.134, 5.33, -10.382], [0.031, 5.44, -10.376], [-4.682, 2.746, -10.344], [-3.044, 5.376, -10.352], [3.101, 3.54, -9.717], [-0.038, 3.615, -9.713], [1.595, 6.3, -9.704], [-3.103, 3.587, -9.668], [-1.58, 0.883, -9.596], [-6.211, 3.616, -9.597], [-1.529, 6.26, -9.592], [6.211, 5.379, -9.451], [3.104, 3.586, -7.815], [0.002, 3.589, -7.813], [1.553, 6.275, -7.806], [-3.105, 3.587, -7.786], [-1.65, 0.949, -7.697], [-6.118, 3.645, -7.697], [-1.55, 6.166, -7.694], [-0.0, 0.001, -7.297], [1.554, 2.722, -7.159], [0.026, 5.363, -7.156], [3.079, 5.363, -7.158], [-4.634, 2.675, -7.152], [-3.133, 5.366, -7.152], [-1.551, 2.719, -7.153], [-4.646, 2.68, -5.259], [-3.121, 5.374, -5.259], [-1.551, 2.706, -5.26], [0.014, 5.373, -5.263], [0.0, 0.0, -5.298], [1.551, 2.706, -5.264], [3.094, 5.37, -5.264], [-6.217, 3.584, -4.711], [3.103, 3.586, -4.672], [-3.106, 3.587, -4.671], [-1.553, 6.282, -4.71], [-1.548, 0.894, -4.71], [0.0, 3.589, -4.672], [1.555, 6.274, -4.672], [-6.212, 3.586, -2.781], [3.106, 3.586, -2.781], [-3.106, 3.586, -2.781], [-1.553, 6.276, -2.781], [-1.553, 0.897, -2.781], [0.0, 3.586, -2.781], [1.553, 6.276, -2.781], [-4.659, 2.69, -2.193], [-3.106, 5.38, -2.193], [-1.553, 2.69, -2.193], [0.0, 5.38, -2.193], [0.0, 0.0, -2.193], [1.553, 2.69, -2.193], [3.106, 5.38, -2.193], [-4.659, 2.69, -0.294], [-3.106, 5.38, -0.294], [-1.553, 2.69, -0.294], [0.0, 5.38, -0.294], [0.0, 0.0, -0.294], [1.553, 2.69, -0.294], [3.106, 5.38, -0.294], [-6.212, 3.586, 0.294], [3.106, 3.586, 0.294], [-3.106, 3.586, 0.294], [-1.553, 6.276, 0.294], [-1.553, 0.897, 0.294], [0.0, 3.586, 0.294], [1.553, 6.276, 0.294], [-6.212, 3.586, 2.193], [3.106, 3.586, 2.193], [-3.106, 3.586, 2.193], [-1.553, 6.276, 2.193], [-1.553, 0.897, 2.193], [0.0, 3.586, 2.193], [1.553, 6.276, 2.193], [-4.659, 2.69, 2.781], [-3.106, 5.38, 2.781], [-1.553, 2.69, 2.781], [0.0, 5.38, 2.781], [0.0, 0.0, 2.781], [1.553, 2.69, 2.781], [3.106, 5.38, 2.781], [-4.659, 2.69, 4.682], [-3.107, 5.381, 4.693], [-1.55, 2.688, 4.683], [-0.003, 5.378, 4.684], [-0.001, -0.002, 4.693], [1.553, 2.693, 4.683], [3.108, 5.38, 4.693], [-6.21, 3.59, 5.256], [3.1, 3.586, 5.271], [-3.104, 3.583, 5.256], [-1.55, 6.271, 5.271], [-1.55, 0.901, 5.271], [0.0, 3.586, 5.267], [1.549, 6.276, 5.256], [1.553, 6.267, 7.156], [-3.098, 3.59, 7.156], [-6.22, 3.591, 7.156], [-0.0, 3.586, 7.175], [3.091, 3.588, 7.188], [-1.544, 0.908, 7.189], [-1.547, 6.262, 7.189], [-4.659, 2.689, 7.716], [3.106, 5.393, 7.728], [-3.118, 5.372, 7.728], [-1.541, 8.062, 7.728], [0.019, 5.366, 7.772], [1.533, 2.679, 7.772], [-1.552, 2.712, 7.772], [-4.659, 2.689, 9.582], [3.146, 5.419, 9.632], [-3.16, 5.392, 9.631], [-1.538, 8.014, 9.631], [0.036, 5.387, 9.694], [1.542, 2.655, 9.694], [-1.578, 2.716, 9.695], [3.081, 3.612, 10.198], [-1.563, 6.24, 10.198], [-1.518, 0.904, 10.198], [1.586, 6.293, 10.322], [-6.213, 3.548, 10.321], [-3.138, 3.605, 10.322], [-0.0, 3.585, 10.445], [-0.323, 1.393, 12.236], [2.067, 4.4, 12.239], [-1.741, 4.975, 12.241], [-4.658, 2.691, 12.331], [3.206, 6.289, 16.052], [-0.672, 7.596, 16.068], [0.084, 3.533, 16.117], [-3.793, 4.964, 16.092], [0.86, 5.795, 19.624], [4.731, 4.462, 19.6], [-2.282, 3.086, 19.651], [1.639, 1.758, 19.681], [-1.516, 5.337, 23.04], [2.338, 4.002, 23.148], [-4.656, 2.657, 23.229], [-0.802, 1.301, 23.191]]}}], "run_times": ["structure search with the learned potential PET-MAD (146 atoms): 712 s on 16 vCPUs (AMD EPYC).", "r²SCAN relaxation in our DFT code (146 atoms): 290 s on 16 vCPUs (AMD EPYC).", "r²SCAN single point in our DFT code (146 atoms): 355 s on 16 vCPUs (AMD EPYC)."]}